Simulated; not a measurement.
{"formula": "Zr3TiRh2", "space_group": "P4/mmm", "property": "electric field gradients and quadrupole couplings", "method": {"name": "r²SCAN", "program": "dft", "known_error": "In our tests on 74 crystals, none a known magnet or with a U, 83 quadrupole couplings lay typically 10% from the measured ones, but small ones can be far off, and in four salts with nearly degenerate d orbitals Fe's Mössbauer splittings were mostly 1.6 to 3 times too large."}, "notes": ["The gradients are for atoms at rest. Vzz is the tensor's principal value of largest size. A coupling is the size of eQVzz/h, for the isotope's tabulated quadrupole moment Q (Stone, IAEA, INDC(NDS)-0833, 2021). A site's number counts its element's sites in the structure's order.", "The gradients are those of the magnetic state, whose order, uneven filling of the orbitals or slight distortion can give a site a gradient or an asymmetry that the structure's symmetry forbids. Where it makes a site's atoms differ, the largest is given. An NQR line leaves out the hyperfine field of that order, which would split it."], "caution": "Some of these results are doubtful; see the notes after them.", "values": {"sites": {"Zr1": {"Vzz_1e21_V_per_m2": 3.54, "asymmetry": 0.0, "isotope": "91Zr", "quadrupole_coupling_size_MHz": 15.1, "highest_NQR_line_MHz": 4.52}, "Zr2": {"Vzz_1e21_V_per_m2": null}, "Ti": {"Vzz_1e21_V_per_m2": 4.67, "asymmetry": 0.0, "Vzz_axis": "along c", "isotope": "49Ti", "quadrupole_coupling_size_MHz": 27.9, "highest_NQR_line_MHz": 5.97}, "Rh": {"Vzz_1e21_V_per_m2": -5.45, "asymmetry": 0.0}}}, "structure": {"cell": {"a": 3.339, "c": 9.964}, "sites": [["Zr", "1a", 0, 0, 0], ["Zr", "2g", 0, 0, 0.3208], ["Ti", "1d", 0.5, 0.5, 0.5], ["Rh", "2h", 0.5, 0.5, 0.1555]], "relaxed_in": "r²SCAN", "starting_structure": "a calculated one from the Alexandria database"}, "ground_state": {"method": "r²SCAN", "program": "dft", "energy_above_hull_meV_per_atom": 65, "magnetic_order": "antiferromagnetic"}, "notes_on_the_results": {"notes": ["In 10²¹ V/m², Vzz comes out as +0.03 (asymmetry 0.00) at Zr2. That isn't given as a value, since it changes much with the k-points.", "At Zr1 and Rh, a coarser mesh of k-points may change the gradient by up to a quarter, or by 0.04 × 10²¹ V/m² where it is small.", "The remaining notes are on the crystal's structure and ground state.", "Only some starts reach its moments, and DFT often gives such a metal moments that the real one lacks, so this one's may not be real."]}, "run_times": {"this_property": ["r²SCAN single point with electric field gradients, 2 runs (12 atoms, spin-polarised): 10 s (384 k-points) and 42 s (968 k-points) on 16 vCPUs."]}}